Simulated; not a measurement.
{"formula": "BiAsO3", "space_group": "P2_1/c", "property": "electric field gradients and quadrupole couplings", "method": {"name": "r²SCAN", "program": "dft", "known_error": "In our tests on 74 crystals, 83 quadrupole couplings of various elements lay typically 10% from the measured ones, and within 25% four times in five, though small ones can be far off."}, "notes": ["The gradients are for atoms at rest. Vzz is the tensor's principal value of largest size. A coupling is the size of eQVzz/h, for the isotope's tabulated quadrupole moment Q (Stone, IAEA, INDC(NDS)-0833, 2021, and for Bi arXiv:2503.19488). A site's number counts its element's sites in the structure's order. The gradients are calculated with harder PAW data than usual, which can change the gradients at elements other than Bi by about a tenth.", "Spin–orbit coupling is left out, which can move the gradients at and beside Bi. In our tests it moved some heavy elements' by next to nothing, and Bi's in Bi₂Se₃ by over half.", "The remaining notes are on the crystal's structure and ground state.", "With spin–orbit coupling a gap in r²SCAN is usually too narrow, so it needn't be nearer the real one than the gap without."], "structure": {"cell": {"a": 6.751, "b": 7.445, "c": 7.624, "beta": 122.77}, "sites": [["Bi", "4e", 0.2151, 0.2107, 0.325], ["As", "4e", 0.2718, 0.6234, 0.1522], ["O", "4e", 0.0274, 0.7299, 0.5681], ["O", "4e", 0.2125, 0.0024, 0.8157], ["O", "4e", 0.4885, 0.2582, 0.1727]], "relaxed_in": "r²SCAN", "starting_structure": "a calculated one from the Alexandria database"}, "values": {"sites": {"Bi": {"Vzz_1e21_V_per_m2": -43.1, "asymmetry": 0.38, "Vzz_axis": "at 19° to its shortest bond (to O)", "isotope": "209Bi", "quadrupole_coupling_size_MHz": 439, "highest_NQR_line_MHz": 72.4}, "As": {"Vzz_1e21_V_per_m2": -24.7, "asymmetry": 0.23, "isotope": "75As", "quadrupole_coupling_size_MHz": 186, "highest_NQR_line_MHz": 93.7}, "O1": {"Vzz_1e21_V_per_m2": 8.33, "asymmetry": 0.69, "isotope": "17O", "quadrupole_coupling_size_MHz": 5.16, "highest_NQR_line_MHz": 1.43}, "O2": {"Vzz_1e21_V_per_m2": 9.43, "asymmetry": 0.79, "isotope": "17O", "quadrupole_coupling_size_MHz": 5.84, "highest_NQR_line_MHz": 1.6}, "O3": {"Vzz_1e21_V_per_m2": 10.0, "asymmetry": 0.36, "isotope": "17O", "quadrupole_coupling_size_MHz": 6.21, "highest_NQR_line_MHz": 1.82}}}, "ground_state": {"method": "r²SCAN", "program": "dft", "energy_above_hull_meV_per_atom": 52, "magnetic_order": "none"}, "notes_on_the_results": {"notes": ["By Löwdin's projections, Bi's p orbital along the axis of Vzz holds 0.60 electrons, and the two across it 0.52 each on average. These counts move charge from anions to cations, so they compare only between sites with like neighbours, and to about 0.03 electron. In our tests an imbalance of under 0.2 electron followed the gradient poorly.", "The remaining notes are on the crystal's structure and ground state.", "The crystal lies 52 meV per atom above another structure of this formula, one built by analogy with a form of SbAsO₃, in space group P2_1/c too but with its atoms arranged differently.", "Without spin–orbit coupling, a wide gap in r²SCAN of an oxide of Bi is typically within about 10% of the measured edge of absorption."]}, "run_times": {"this_property": ["r²SCAN single point with electric field gradients (20 atoms, 120 k-points, 800 eV cutoff): 26 s on 16 vCPUs (AMD EPYC).", "r²SCAN single point (20 atoms, 120 k-points): 16 s on 16 vCPUs (AMD EPYC).", "Together these used 11 vCPU-minutes."]}}